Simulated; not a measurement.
{"formula": "CaCO3", "space_group": "P-1", "property": "Seebeck coefficient against doping and temperature", "of": {"carriers": "electrons"}, "method": {"name": "Boltzmann equation at a constant relaxation time, on r²SCAN's bands with spin–orbit coupling", "program": "The DFT code and BoltzTraP2 26.3.1", "known_error": "In our only tests with gaps over 1 eV in r²SCAN, on three oxides and TiCoSb, whose gaps reach 2.2 eV, it fell short of all 14 measured coefficients, typically by a third."}, "notes": ["BoltzTraP2 interpolated the bands from 228 k-points that symmetry leaves distinct, and misses further points near the edges by about 1 meV.", "Each mass is that of one parabolic band with as many electrons and the same conductivity or Seebeck coefficient.", "The values without an axis are for grains of all orientations side by side. In so low a symmetry the axes are the conductivity's principal ones, which are found anew at each doping and temperature.", "While one sign of carrier conducts, the coefficient depends on how the relaxation time changes with energy, and not on its length. The second set of values has scattering in proportion to the density of states, which in doped crystals missed measurements by more, nearly always falling short, and sometimes had the wrong sign.", "Doping only moves the Fermi level in the static crystal's bands, which is crude at 10²¹ per cm³. Phonon drag and polarons are left out, and whether the crystal can be so doped or so heated isn't calculated.", "The remaining notes are on the crystal's structure and ground state.", "The gap in r²SCAN is typically 20 to 30% too narrow, by our tests."], "caution": "Some of these results are doubtful; see the notes after them.", "structure": {"cell": {"a": 6.211, "b": 6.416, "c": 6.429, "alpha": 94.12, "beta": 105.74, "gamma": 106.44}, "sites": [["Ca", "2i", 0.0409, 0.2642, 0.3273], ["Ca", "2i", 0.4521, 0.8081, 0.222], ["C", "2i", 0.0105, 0.2408, 0.7767], ["C", "2i", 0.4795, 0.2691, 0.2649], ["O", "2i", 0.0431, 0.7717, 0.0467], ["O", "2i", 0.0837, 0.6494, 0.3629], ["O", "2i", 0.1422, 0.1372, 0.7227], ["O", "2i", 0.3802, 0.1372, 0.3802], ["O", "2i", 0.389, 0.7958, 0.8329], ["O", "2i", 0.438, 0.45, 0.2477]], "relaxed_in": "r²SCAN", "starting_structure": "a calculated one from the Materials Project"}, "values": {"net_doping_per_cm3": [1e+18, 1e+19, 1e+20, 1e+21], "seebeck_coefficient_microvolt_per_K": {"300 K": [-667, -469, -274, -106], "600 K": [-755, -557, -359, -170], "900 K": [-801, -602, -404, -210]}, "seebeck_coefficient_with_scattering_by_density_of_states_microvolt_per_K": {"300 K": [-600, -402, -208, -39], "600 K": [-692, -494, -296, -109], "900 K": [-749, -550, -353, -161]}, "seebeck_coefficient_by_axis_microvolt_per_K": {"best conducting": {"300 K": [-667, -469, -275, -109], "600 K": [-756, -558, -361, -172], "900 K": [-803, -605, -407, -213]}, "second": {"300 K": [-661, -463, -267, -91], "600 K": [-744, -546, -348, -161], "900 K": [-799, -601, -403, -212]}, "third": {"300 K": [-674, -476, -283, -119], "600 K": [-768, -569, -372, -177], "900 K": [-799, -601, -402, -201]}}, "conductivity_over_relaxation_time_1e18_per_ohm_m_s": {"300 K": [0.0099, 0.099, 0.97, 7.6], "600 K": [0.0062, 0.061, 0.6, 5.1], "900 K": [0.0042, 0.042, 0.42, 3.7]}, "conductivity_over_relaxation_time_by_axis_1e18_per_ohm_m_s": {"best conducting": {"300 K": [0.012, 0.12, 1.2, 9.7], "600 K": [0.0077, 0.077, 0.76, 6.5], "900 K": [0.0053, 0.053, 0.53, 4.8]}, "second": {"300 K": [0.01, 0.1, 1.0, 7.4], "600 K": [0.006, 0.06, 0.58, 4.8], "900 K": [0.004, 0.04, 0.39, 3.5]}, "third": {"300 K": [0.007, 0.07, 0.68, 5.6], "600 K": [0.0048, 0.048, 0.47, 4.1], "900 K": [0.0034, 0.034, 0.33, 3.0]}}, "fermi_level_above_the_conduction_band_bottom_eV": {"300 K": [-0.14, -0.08, -0.02, 0.07], "600 K": [-0.35, -0.23, -0.11, 0.03], "900 K": [-0.58, -0.4, -0.22, -0.03]}, "conductivity_mass_in_electron_masses": {"300 K": [2.8, 2.8, 2.9, 3.7], "600 K": [4.6, 4.6, 4.7, 5.5], "900 K": [6.7, 6.7, 6.8, 7.6]}, "seebeck_mass_in_electron_masses": {"300 K": [3.8, 3.8, 3.8, 3.8], "600 K": [3.8, 3.8, 3.8, 3.7], "900 K": [3.6, 3.6, 3.6, 3.5]}, "highest_power_factor_over_relaxation_time_1e10_W_per_m_K2_s": {"300 K": 9.9, "600 K": 15, "900 K": 16}, "doping_at_that_power_factor_per_cm3": {"300 K": 4e+20, "600 K": 8e+20, "900 K": 1e+21}, "seebeck_coefficient_at_that_power_factor_microvolt_per_K": {"300 K": -161, "600 K": -185, "900 K": -210}, "gap_of_these_bands_eV": 5.75}, "ground_state": {"method": "r²SCAN", "program": "dft", "energy_above_hull_meV_per_atom": 0, "magnetic_order": "none"}, "notes_on_the_results": {"notes": ["The bands have a gap of 5.75 eV, against a gap of 5.75 eV without spin–orbit coupling.", "Within 0.3 eV of their bottom, the conduction bands have minima at a point near k = (0.12, 0.23, 0.33) (2 valleys) and at a point near k = (0.35, 0.1, −0.53) (2 valleys, 0.13 eV higher). Here k is in the reciprocal axes of the conventional cell. Valleys with a barrier of under 15 meV between them count as one.", "The highest power factor is sought among the dopings of 10¹⁷ to 10²¹ per cm³ that give the coefficient the carriers' own sign, and leave the Fermi level within 0.5 eV of the gap. At 900 K it is still rising at one of those limits."]}, "run_times": {"this_property": ["r²SCAN+SOC single point with band energies, 2 runs (20 atoms, 48 k-points): 34 s (bands at 91 k-points) and 80 s (bands at 177 k-points) on 16 vCPUs.", "BoltzTraP2, band interpolation and Boltzmann transport (20 atoms, 11 bands, 228 irreducible k-points): 7 s on 4 vCPUs (AMD EPYC).", "BoltzTraP2, band interpolation and search for valleys (20 atoms, 11 bands, 228 irreducible k-points): 2 s on 4 vCPUs (Intel Xeon).", "Together these used 31 vCPU-minutes."]}}